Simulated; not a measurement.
{"formula": "Zr2Ni3Si", "space_group": "R-3m", "property": "optical response and colour of a metal", "method": {"name": "r²SCAN", "program": "dft", "known_error": "In our tests on 21 metals, its reflectance near 633 nm missed the measured one by 4 percentage points in the median, but by 19 to 28 in copper, TiN and AuAl₂, and in an earlier test by 38 in VN."}, "notes": ["The spectrum is that of independent particles, without local fields or spin–orbit coupling. The free electrons' damping isn't calculated, but taken as 0.1 eV. The transitions between bands are smeared by 0.1 eV, and their lifetimes, which would smooth peaks and dips, are left out.", "A reflectance is a flat surface's at normal incidence, and the colour is that of its mirror reflection in daylight. They and ε are means over polarisations. The film is free-standing and has that mean ε, and the sunlight is AM1.5G. The sphere is far smaller than the wavelength, and a value for a range is a mean over photon energy.", "The lowest plasmon is taken as the first energy at which ε₁ rises through zero with an ε₂ under 2, or under 5 if that zero is sharp. The strongest peak of energy loss can lie far higher. Over 8 eV ε₁ often grazes zero, so the plasmon can be many eV wide, and another zero could have counted. Its energy hasn't been tested against measurement."], "caution": "The crystal's structure or ground state is in some doubt; see the notes after the results.", "structure": {"cell": {"a": 4.956, "c": 11.772}, "sites": [["Zr", "6c", 0, 0, 0.3767], ["Ni", "9d", 0.5, 0, 0.5], ["Si", "3a", 0, 0, 0]], "relaxed_in": "r²SCAN", "starting_structure": "a calculated one from the Alexandria database"}, "values": {"unscreened_plasma_energy_of_free_electrons_eV": 3.24, "least_unscreened_plasma_energy_over_polarisations_eV": 2.96, "polarisation_of_plasmon_and_onset": "across c", "lowest_plasmon_eV": 17.05, "interband_onset_eV": null, "reflectance_percent": {"450 nm": 53, "550 nm": 52, "633 nm": 59, "650 nm": 60}, "permittivity_at_633_nm": {"ε1": -5.1, "ε2": 21}, "interband_ε2": {"0.5 eV": 79, "0.75 eV": 53, "1 eV": 39, "1.25 eV": 37, "1.5 eV": 34, "2 eV": 20, "3 eV": 16, "5 eV": 9.0}, "plasmonic_quality_−ε1/ε2_at_633_nm": 0.24, "colour_CIELAB": {"L*": 78, "a*": 4, "b*": 1, "C*": 4}, "sunlight_absorbed_by_an_opaque_piece_percent": 40, "daylight_through_a_10_nm_film_percent": 24, "width_of_hyperbolic_range_eV": 0.0, "absorption_of_a_small_sphere_in_water_um2_per_um3": {"400 to 700 nm": 14, "700 to 1350 nm": 3.9}, "mean_interband_ε2_from_800_to_2500_nm": 45}, "ground_state": {"method": "r²SCAN", "program": "dft", "energy_above_hull_meV_per_atom": 78, "magnetic_order": "none"}, "notes_on_the_results": {"notes": ["The free electrons' plasma energy is 3.24 eV (3.4 across c and 3.0 along c). The plasmon is given for light polarised across c, where the crystal conducts best. That polarisation's ε₁ first rises through zero at 0.85 eV, but with an ε₂ of 33 that is too damped to count as a plasmon. The lowest zero that is sharp, or has little loss, is the plasmon at 17.05 eV.", "For light polarised across c, the ε₂ of the transitions between bands is already over 1 at 0.3 eV, the lowest energy that is looked at, so no onset is given. A clear window, in which it stays under 1 just above the plasmon, is looked for only where the plasmon lies under 5 eV.", "At 633 nm, by axis, ε is −7.4 + 24i across c and −0.26 + 16i along c. Depending on the polarisation, it reflects 63% across c and 50% along c, a contrast of 13 points.", "The absorption of a small sphere of it in water has no strong, clear peak between 0.5 and 5 eV, but rises to 60 μm² per μm³ by 5 eV. The sphere's plasmon needs ε₁ near −3.5 and a small ε₂.", "From 1.98 eV to 2.79 eV, ε₁ is negative for one polarisation and positive for another, and that is the widest of several such stretches. But to count as hyperbolic it has to be larger in size than ε₂ in both, and no such range is 0.05 eV wide. Within that stretch it comes nearest at 2.23 eV, where ε is −2.4 + 18i across c and 2.2 + 16i along c.", "The remaining notes are on the crystal's structure and ground state.", "Another structure of this formula, one from the Materials Project in space group P6_3/mmc, lies 26 meV per atom below the crystal."]}, "run_times": {"this_property": ["r²SCAN single point with independent-particle optics (6 atoms, 9×9×9 k-mesh, 94 bands, k·p interpolation between the k-points): 74 s on 4 vCPUs (Intel Xeon)."]}}